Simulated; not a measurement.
{"formula": "Si2ON2", "space_group": "Cmc2_1", "property": "a dopant's or impurity's charge states, levels and formation energy", "of": {"defect": "Hf on Si's site"}, "series": ["Guests on Si's site in Si2ON2 (Cmc2_1)", "Hf on Si's site in different crystals"], "results": {"r²SCAN": {"method": {"name": "r²SCAN supercell at one k-point, searched from several starting structures in PBEsol, corrected for its size, and set against HSE06's band edges, with the energies of the states that are stable or nearly so from a larger supercell of 160 atoms", "program": "VASP 6.6.1 for the supercells and the alignment of the band edges, and our DFT code for the host's permittivities, gap in HSE06 and competing phases, with our own scripts for the search, the relaxations and the size correction", "known_error": "As it's run here, against 33 measured levels of 4d and 5d metals on a site (21 in Si or Ge), this method was 0.18 eV off on average, or 14% of the gap (35% at worst), and mostly too high, where guessing mid-gap is 26% off. Any that it didn't find in the gap (5) count as at its edge. That passed our mark. The tests of the method as it's run here weren't blind: the calculation, and our rules for which values count, were refined after results on those cases had been seen, though nothing was fitted to them. Localised holes have come out as much as 0.8 eV too deep, which for Zn in Ga₂O₃ was 108% of the measured depth. Formation energies were checked only for 8 interstitial 3d metals in Si, and were 0.43 eV (16%) from measured ones on average, and mostly too low.", "formation_energies": "They are VASP's, all raised by 0.12 eV, which is our DFT code's difference from it on single points at a charge of 0, each with its own elements. That is because VASP's PAW files here are lighter."}, "values": {"host_band_gap_in_HSE06_eV": 6.62, "stable_charges": [1, 0, -2], "transition_levels": [{"charges": "+1/0", "rests_on": "the carrier's orbital in the distorted cell without it, which avoids self-interaction", "above_valence_band_eV": 0.49, "below_conduction_band_eV": 6.12, "kind": "hole localised at the defect"}, {"charges": "0/-2", "above_valence_band_eV": 5.47, "below_conduction_band_eV": 1.15}], "formation_energy_with_fermi_level_at_valence_band_top_eV": {"+1": 1.84, "0": 2.33, "-1": 8.16, "-2": 13.27, "-3": 20.12, "-4": 27.24}, "formation_energy_with_fermi_level_in_mid_gap_eV": 2.33, "growth_for_these_energies": {"favours_the_defect": "most", "chemical_potentials_from_elements_at_0_K_eV": {"Hf": -2.08, "Si": 0.0}, "in_equilibrium_with": ["solid Si₃N₄ from the Materials Project", "solid HfO₂ from the Materials Project"]}, "unpaired_electrons": {"+1": 1, "0": 0, "-2": 0}, "capture_of_a_carrier": {"charge_before": -2, "captures": "hole", "zero_phonon_line_eV": 5.11, "relaxation_energy_eV": 2.37, "mean_phonon_energy_meV": null, "huang_rhys_factor": null, "classical_barrier_to_nonradiative_capture_eV": null, "emission_peak_if_radiative_eV": 2.74, "emission_width_at_300_K_eV": null}}, "bader_charges": {"method": "Bader's partition of r²SCAN's density in our DFT code, on VASP's structures and spins, in units of e. They are usually much smaller than formal charges.", "by_the_cell's_charge": {"0": {"guest": 2.48, "atom_that_it_replaces": 3.26, "nearest_neighbours": [{"element": "O", "count": 1, "mean_charge": -1.51, "in_the_perfect_crystal": -1.7}, {"element": "N", "count": 3, "mean_charge": -2.21, "in_the_perfect_crystal": -2.41}]}, "−2": {"guest": 2.33, "atom_that_it_replaces": 3.26, "nearest_neighbours": [{"element": "O", "count": 1, "mean_charge": -1.53, "in_the_perfect_crystal": -1.7}, {"element": "N", "count": 3, "mean_charge": -2.25, "in_the_perfect_crystal": -2.41}]}}}, "second_code": {"method": "Our DFT code repeated the stable states in r²SCAN as single points on VASP's structures and spins, with its own PAW files and its own energies of the elements. It then searched each for a lower electronic state, with the spin free and the atoms held. The structures, the band edges, any change in a larger supercell and any hydrogen-like estimate are taken from the first calculation, so those aren't checked. For a localised carrier only the closed shell at its structure was repeated, since its energy is taken from that.", "levels_above_valence_band": {"(+1/0)": {"VASP_eV": 0.49, "dft_eV": 0.49, "difference_as_percent_of_the_gap": 0.0}, "(0/−2)": {"VASP_eV": 5.47, "dft_eV": 5.47, "difference_as_percent_of_the_gap": 0.1}}, "formation_energy_from_the_elements_in_mid_gap": {"VASP_eV": 0.13, "dft_eV": 0.25, "difference_as_percent": 93.8}, "search_by_charge": {"0": "It found no state more than 0.05 eV lower.", "−2": "It found no state more than 0.05 eV lower."}}, "g0w0": {"method": "Our DFT code ran G₀W₀ from r²SCAN, without spin–orbit coupling, on the host's own cell, with a k-mesh of 3×3×3, and on the defect's closed shells, with the supercell's 80 sites and one k-point. A closed shell's quasiparticle gives the level with the atoms held, and our own code corrects that for the cell's size, taking its charge as a point. VASP's energy of the relaxation that follows is added where an electron leaves, and subtracted where one arrives. A level that takes several electrons at once is the mean of its steps. These levels weren't converged in the cell's size or checked against measurements, and a d or f level can depend strongly on the functional from which G₀W₀ starts.", "host's_gap_eV": 7.62, "levels": {"(0/−2)": {"r²SCAN's_level_as_percent_of_HSE06's_gap": 83, "G₀W₀'s_level_above_its_valence_band_eV": 6.0, "as_percent_of_its_gap": 79, "steps": [{"from_charge": 0, "to_charge": -1, "G₀W₀'s_level_with_the_atoms_held_eV": 7.54, "r²SCAN's_relaxation_energy_eV": 1.14, "change_in_a_larger_supercell_eV": 0.01}, {"from_charge": -2, "to_charge": -1, "G₀W₀'s_level_with_the_atoms_held_eV": 3.11, "r²SCAN's_relaxation_energy_eV": 2.37, "change_in_a_larger_supercell_eV": 0.12}]}}}}, "HSE06": {"method": {"name": "HSE06 supercell at one k-point, with the atoms relaxed from where r²SCAN left them after a search in PBEsol, and corrected for its size, with r²SCAN's changes of energy in a larger supercell of 160 atoms", "program": "Our DFT code, after the semilocal runs in VASP 6.6.1, with our own scripts for the search, the relaxations and the size correction", "known_error": "As it's run here, against 33 measured levels of 4d and 5d metals on a site (21 in Si or Ge), this method was 0.12 eV off on average, or 10% of the gap (32% at worst), and mostly too high, where guessing mid-gap is 26% off. Any that it didn't find in the gap (6) count as at its edge. That passed our mark. The tests of the method as it's run here weren't blind: the calculation, and our rules for which values count, were refined after results on those cases had been seen, though nothing was fitted to them. It usually binds a localised hole less deeply than the study in r²SCAN does."}, "values": {"stable_charges": null, "transition_levels": null}}, "DD-RSH-CAM": {"method": {"name": "DD-RSH-CAM supercell at one k-point, with the atoms relaxed from where r²SCAN left them after a search in PBEsol, and corrected for its size, with r²SCAN's changes of energy in a larger supercell of 160 atoms", "program": "Our DFT code, after the semilocal runs in VASP 6.6.1, with our own scripts for the search, the relaxations and the size correction", "known_error": "As it's run here, against 31 measured levels of 4d and 5d metals on a site (21 in Si or Ge), this method was 0.17 eV off on average, or 13% of the gap (32% at worst), and mostly too high, where guessing mid-gap is 25% off. Any that it didn't find in the gap (6) count as at its edge. That passed our mark. It gave no value for 2 more. The tests of the method as it's run here weren't blind: the calculation, and our rules for which values count, were refined after results on those cases had been seen, though nothing was fitted to them. Localised holes have come out over 1 eV too deep, which for Li in MgO is over 150% of the measured depth."}, "values": {"host_band_gap_eV": 8.13, "stable_charges": [1, 0, -2, -3], "transition_levels": [{"charges": "+1/0", "above_valence_band_eV": 0.91, "below_conduction_band_eV": 7.22}, {"charges": "0/-2", "above_valence_band_eV": 6.56, "below_conduction_band_eV": 1.57}, {"charges": "-2/-3", "above_valence_band_eV": 7.88, "below_conduction_band_eV": 0.25}], "capture_of_a_carrier": {"charge_before": 1, "captures": "electron", "zero_phonon_line_eV": 7.22, "relaxation_energy_eV": 1.31, "mean_phonon_energy_meV": 94, "huang_rhys_factor": 13.9, "classical_barrier_to_nonradiative_capture_eV": 6.66, "emission_peak_if_radiative_eV": 5.91, "emission_width_at_300_K_eV": 0.85}}}}, "agreement": "The functionals r²SCAN and DD-RSH-CAM agree that this defect can turn positive (a donor level) or negative (an acceptor level), but not on its charges: in r²SCAN it is stable at a charge of +1, 0 and −2; in DD-RSH-CAM at +1, 0, −2 and −3. A level counts here however deep it is, and needn't dope the crystal. The defect has no settled list of charges in HSE06. Of the levels that can be compared, (+1/0) differs most: r²SCAN and DD-RSH-CAM put it 7% and 11% of the way up their gaps, and differ by 4% of the gap. Levels that aren't settled in HSE06 are left out of this comparison, and may differ more. These results aren't independent: the hybrids start from r²SCAN's structures and spins, or from each other's, and try no other charge, and r²SCAN takes HSE06's band edges.", "formation_energy_from_the_elements_in_mid_gap": {"about": "The guest comes from its element at 0 K, and any atom that it replaces returns to its own, so no compound limits their chemical potentials. The Fermi level is in the middle of HSE06's gap, and each method has its own lowest charge there. The elements have r²SCAN's structures and magnetic orders in each method, but for weak moments and moves worth under 0.05 eV, and any change that r²SCAN found in a larger supercell is added in each. Unless it's noted otherwise, the r²SCAN and rev-vdW-DF2 values are VASP's, shifted by our DFT code's difference from it on single points in r²SCAN. The HSE06 value comes from the same code and supercells as its levels, with no dispersion forces. The rev-vdW-DF2 value comes from single points in VASP on r²SCAN's structures and spins, at each charge within 0.5 eV of the lowest in r²SCAN. HSE06's and rev-vdW-DF2's formation energies haven't been checked against measurements.", "r²SCAN": {"program": "VASP, shifted towards our DFT code", "charge": 0, "energy_eV": 0.25}, "HSE06": {"no_value": "It isn't settled in this method."}, "rev-vdW-DF2": {"program": "VASP, shifted towards our DFT code", "charge": 0, "energy_eV": 0.35}, "agreement": {"on_the_sign": "they agree", "spread_eV": 0.1, "spread_as_percent_of_the_mean_size": 33}}, "explaining_quantities": {"about": "These are for the first supercell, and the charges that came out stable, except those whose energy is only an estimate. Each functional relaxes from the last one's structure, and stops once it's predicted to gain under 8 meV more (16 in r²SCAN, after its first step), so distances may be a few hundredths of an Å off its own minimum, or still the last one's. One k-point can split bonds that should be equal, by as much as 6% for a soft centre in a narrow gap, and so a splitting of that size doesn't show a real distortion. A guest's move off its site may be false too. Orbitals are Kohn–Sham ones at the supercell's one k-point, which misses the band edges, and count from that functional's own valence-band top with no correction for the cell's charge, so they aren't transition levels. The nearest atoms needn't all be bonded.", "host_band_edges_on_r²SCAN's_structure_with_the_mean_potentials_aligned": {"r²SCAN": {"valence_band_top_eV": 0.0, "conduction_band_bottom_eV": 5.63}, "HSE06": {"valence_band_top_eV": -0.72, "conduction_band_bottom_eV": 5.9}}, "host_static_permittivity_in_r²SCAN_principal_values": [5.4, 6.1, 6.5], "r²SCAN": {"moments_and_shares": "within VASP's atomic spheres", "nearest_atoms_of_the_replaced_atom_Å": {"O": [1.62], "N": [1.72, 1.72, 1.73]}, "by_charge": {"+1": {"nearest_atoms_Å": {"O": [1.96], "N": [1.97, 1.98, 2.0]}, "guest_off_its_site_Å": 0.26, "largest_move_of_a_host_atom_Å": 0.64, "percent_of_the_trapped_carrier_on_the_guest": 5}, "0": {"nearest_atoms_Å": {"O": [1.92], "N": [1.98, 2.0, 2.0]}, "guest_off_its_site_Å": 0.2, "largest_move_of_a_host_atom_Å": 0.53, "the_cell's_moment_μB": 0, "highest_filled_orbital": {"eV": -0.13, "percent_on_the_guest": 1}, "lowest_empty_orbital": {"eV": 5.33, "percent_on_the_guest": 77}}, "-2": {"nearest_atoms_Å": {"O": [2.03], "N": [2.03, 2.03, 2.08]}, "guest_off_its_site_Å": 0.48, "largest_move_of_a_host_atom_Å": 1.73, "the_cell's_moment_μB": 0, "highest_filled_orbital": {"eV": 1.72, "percent_on_the_guest": 28}, "lowest_empty_orbital": {"eV": 5.05, "percent_on_the_guest": 67}}}}, "HSE06": {"moments_and_shares": "Hirshfeld's and Voronoi's, in our DFT code", "nearest_atoms_of_the_replaced_atom_Å": {"O": [1.62], "N": [1.72, 1.72, 1.73]}, "by_charge": {"0": {"is_settled": false, "nearest_atoms_Å": {"O": [1.91], "N": [1.98, 1.98, 2.0]}, "guest_off_its_site_Å": 0.21, "largest_move_of_a_host_atom_Å": 0.52, "the_cell's_moment_μB": 0, "highest_filled_orbital": {"eV": -0.15, "percent_on_the_guest": 0}, "lowest_empty_orbital": {"eV": 6.33, "percent_on_the_guest": 46}}, "-2": {"is_settled": false, "nearest_atoms_Å": {"O": [2.03], "N": [2.04, 2.04, 2.09]}, "guest_off_its_site_Å": 0.48, "largest_move_of_a_host_atom_Å": 1.73, "the_cell's_moment_μB": 0, "highest_filled_orbital": {"eV": 1.89, "percent_on_the_guest": 18}, "lowest_empty_orbital": {"eV": 6.04, "percent_on_the_guest": 37}}}}, "DD-RSH-CAM": {"moments_and_shares": "Hirshfeld's and Voronoi's, in our DFT code", "nearest_atoms_of_the_replaced_atom_Å": {"O": [1.61], "N": [1.72, 1.72, 1.73]}, "by_charge": {"+1": {"nearest_atoms_Å": {"O": [1.95], "N": [1.97, 1.98, 2.01]}, "guest_off_its_site_Å": 0.26, "largest_move_of_a_host_atom_Å": 0.65, "the_cell's_moment_μB": 1, "moment_on_the_guest_μB": 0.01, "highest_filled_orbital": {"eV": -0.12, "percent_on_the_guest": 1}, "lowest_empty_orbital": {"eV": 3.33, "percent_on_the_guest": 1}}, "0": {"nearest_atoms_Å": {"O": [1.9], "N": [1.98, 1.99, 2.0]}, "guest_off_its_site_Å": 0.2, "largest_move_of_a_host_atom_Å": 0.52, "the_cell's_moment_μB": 0, "highest_filled_orbital": {"eV": -0.16, "percent_on_the_guest": 0}, "lowest_empty_orbital": {"eV": 8.09, "percent_on_the_guest": 44}}, "-2": {"nearest_atoms_Å": {"O": [2.02], "N": [2.03, 2.03, 2.09]}, "guest_off_its_site_Å": 0.48, "largest_move_of_a_host_atom_Å": 1.74, "the_cell's_moment_μB": 0, "highest_filled_orbital": {"eV": 2.12, "percent_on_the_guest": 18}, "lowest_empty_orbital": {"eV": 7.69, "percent_on_the_guest": 35}}, "-3": {"nearest_atoms_Å": {"O": [2.06], "N": [2.09, 2.1, 2.11], "Si": [2.56]}, "guest_off_its_site_Å": 0.53, "largest_move_of_a_host_atom_Å": 1.77, "the_cell's_moment_μB": 1, "moment_on_the_guest_μB": 0.47, "highest_filled_orbital": {"eV": 5.48, "percent_on_the_guest": 39}, "lowest_empty_orbital": {"eV": 8.32, "percent_on_the_guest": 22}}}}}, "structure": {"host": {"relaxed_in": "r²SCAN", "relaxed_by": "our DFT code", "cell": {"a": 8.885, "b": 5.501, "c": 4.856}, "sites": [["Si", "8b", 0.1768, 0.1507, 0], ["O", "4a", 0, 0.2111, 0.0515], ["N", "8b", 0.2182, 0.1241, 0.6551]], "starting_structure": "a measured one from the Crystallography Open Database"}, "defect_in_r²SCAN": {"supercell_vectors_Å": [[8.885, -5.501, 0.0], [-8.885, -5.501, 0.0], [0.0, -5.501, -9.712]], "the_16_nearest_atoms_from_the_guest_by_charge_Å": {"+1": [["O", -1.82, 0.57, 0.45], ["N", 0.61, -0.34, -1.85], ["N", 1.37, 1.16, 0.84], ["N", 0.44, -1.79, 0.79], ["Si", 1.55, 0.91, -2.48], ["Si", 1.58, 2.63, 0.01], ["Si", 0.18, -1.85, 2.46], ["N", 1.09, 2.38, -1.64], ["Si", 0.19, -1.85, -2.48], ["Si", 1.59, 0.93, 2.5], ["Si", -3.17, -0.18, 0.02], ["N", 0.58, -0.32, 3.17], ["O", -1.39, -2.06, -2.11], ["Si", 1.39, -2.96, 0.0], ["N", 1.05, -3.11, -1.68], ["O", -1.4, -2.12, 2.77]], "0": [["O", -1.79, 0.55, 0.41], ["N", 0.58, -0.33, -1.86], ["N", 1.36, 1.2, 0.85], ["N", 0.38, -1.8, 0.8], ["Si", 1.5, 0.94, -2.47], ["Si", 0.12, -1.82, 2.47], ["Si", 1.54, 2.67, 0.02], ["N", 1.04, 2.4, -1.63], ["Si", 0.14, -1.84, -2.47], ["Si", 1.55, 0.96, 2.51], ["Si", 1.37, -2.93, 0.01], ["N", 0.54, -0.29, 3.18], ["Si", -3.24, -0.07, 0.07], ["O", -1.43, -2.04, -2.12], ["N", 1.0, -3.09, -1.67], ["O", -1.46, -2.06, 2.8]], "-2": [["O", -1.05, -0.47, 1.66], ["N", 0.79, -1.76, 0.64], ["N", 1.43, 1.25, 0.72], ["N", 0.75, -0.25, -1.92], ["Si", -2.61, -0.05, -0.26], ["Si", 0.3, -1.71, 2.29], ["Si", 1.82, 1.0, 2.35], ["Si", 0.41, -1.75, -2.6], ["Si", 1.78, 2.68, -0.11], ["Si", 1.71, 0.97, -2.58], ["N", 1.0, -0.29, 3.13], ["N", 1.34, 2.48, -1.78], ["Si", 1.74, -2.87, -0.14], ["O", -1.17, -2.08, -2.38], ["N", -3.01, -1.6, 0.54], ["Si", -2.42, -1.6, 2.2]]}}}, "notes": {"on all the methods": ["Charges from +2 to −4 were calculated, in a supercell of 80 atoms whose images lie 10.4 Å apart. There, at one mean-value k-point, away from Γ, VASP relaxed 103 defect structures with PBEsol, and then, with r²SCAN, the best at each charge that the defect held. A relaxation stops, often at its first step in the second functional, once it is predicted to gain under 4 meV more in the first or 8 meV in the second (16 after its first step), and that gain is counted. One that runs out of steps may have up to 50 meV left. The size correction (after Kumagai and Oba) uses a static permittivity of 5.4 to 6.5 by axis. Of the structures in PBEsol, 48 began from random distortions, at charges of 0, −1, −2 and −3. Where PBEsol left other forms near the best there, the lowest few were relaxed in r²SCAN too. Last, four in PBEsol began from the best structure of a nearby charge. That stage, with its finds carried to nearby charges, lowered the first supercell's own state by 0.16 eV at −2, 0.21 eV at −3 and 0.39 eV at −4.", "An electron that might trap itself beside it wasn't sought.", "Every value leaves out spin–orbit coupling, which in r²SCAN hardly changes the host's gap. It is strong in the 5d shell of Hf, so any level or spin that involves that shell is less sure.", "The host was relaxed with its symmetry kept. On a coarser k-mesh that both codes took, VASP's gap with the supercell's PAW files differs from our DFT code's in HSE06 by +0.005 eV (+0.1%), and in DD-RSH-CAM by +0.015 eV (+0.2%).", "DD-RSH-CAM's share of exact exchange comes from the electronic permittivity in r²SCAN, and wasn't made self-consistent. Fitted to the screening in the random-phase approximation on r²SCAN's bands, its inverse range is 1.41 Å⁻¹.", "The search can still miss a lower structure. In 91 settled defects of a random sample, twelve further random starting structures at each charge that they held lowered the least energy at some Fermi level by over 0.1 eV in 11, in r²SCAN's first supercell. The median of those falls was 0.4 eV (17% of the gap), and the largest 1.9 eV. Counting unstable charges too, 27 of 424 states fell by over 0.1 eV. This record's values include no such further random structures.", "At a charge of −2, −3 and −4, the stage with random starts replaced the search's earlier state, for a gain of under 0.5 eV. That earlier state didn't go on to any larger supercell or hybrid, where it could be the lower. ", "To scale any error here, 0.1 eV is 1.5% of this crystal's gap in HSE06. The tests and other runs of ours that the methods' notes cite mostly used earlier builds of the programs."], "on r²SCAN": ["Aligned by the mean electrostatic potential, HSE06's valence-band top lies 0.72 eV below r²SCAN's, and its conduction-band bottom 0.27 eV above r²SCAN's, whose gap is 5.63 eV with the supercell's settings. Unless it is said below, a deep level stays put while those edges move, so its depth changes by that edge's shift.", "With r²SCAN, VASP also relaxed the states that are stable or nearly so in a larger supercell, of 160 atoms whose images lie 13.2 Å apart, and corrected them likewise. That changed their energies by −0.04 eV at +1 with the hole trapped, −0.08 eV at 0, −0.07 eV at −1, +0.05 eV at −2 and 0.00 eV at −3. The results include those changes, while the structures and the relaxation that follows a capture are the first cell's. Any other charge takes the change of the nearest one that was repeated without a trapped carrier. Counting from the valence-band top, the first cell alone gave (+1/0) at 0.52 eV; (0/−2) at 5.40 eV.", "At the level (+1/0) the hole is localised on a single N (one with 3 Si neighbours). Its energy is taken from the orbital that it empties, in the distorted cell with that orbital filled, since r²SCAN would spread it out, and moves with the valence-band top from r²SCAN to HSE06. The level (0/−2) takes more than one electron at once (negative U), and there the charge −1 lies 0.36 eV higher.", "At a charge of 0, it has 1 O at 1.92 Å and 3 N at 1.99 Å, where Si had 1 O at 1.62 Å and 3 N at 1.72 Å. At a charge of −2, it has 1 O at 2.03 Å and 3 N at 2.03 to 2.08 Å, where Si had 1 O at 1.62 Å and 3 N at 1.72 Å, and lies 0.5 Å off the site, and one O atom has moved 1.7 Å off its site. At a charge of +1 the defect has the localised hole. 65% of its orbital is on one N, with 13% on one O nearby. The N's 3 bonds to Si, of 1.72 Å, lengthen by 0.07 Å. Farther out, two O at 2.56 to 2.71 Å move most, by 0.11 to 0.14 Å.", "At a charge of −4 it or the atoms near it can rearrange, but the best such structure that was found misses being stable by 0.74 eV where it comes nearest: it has 3 N at 2.04 to 2.08 Å and 1 O at 2.12 Å, where Si had 1 O at 1.62 Å and 3 N at 1.72 Å, and lies 0.5 Å off the site, and one O atom has moved 1.7 Å off its site.", "At a charge of −2 the defect can capture a hole from the valence-band top, which frees 5.11 eV. The atoms then rearrange, by 11.8 amu^½ Å in mass-weighted distance, and give 2.37 eV to phonons, so the emission peaks at 2.74 eV. Of that relaxation, 0.17 eV is the correction for the cell's size, mostly for the ions' polarisation beyond it. The motion and its forces are only those within the cell. An atom moves by 1.5 Å or more, even to the nearest copy of the final structure. Any error in HSE06's gap passes into these energies. So this capture's relaxation may include a step from one well to another, which one pair of parabolas doesn't describe, and no phonon energy, Huang–Rhys factor, barrier or width is given. This capture is at the level (−1/−2), 5.11 eV above the valence-band top and 1.51 eV below the conduction-band bottom. That isn't among the levels above, since the state at a charge of −1 misses being stable by 0.36 eV where it comes nearest. In that state, with one unpaired electron and 45% of the atoms' spin on one Hf, it has 1 O at 1.95 Å and 3 N at 2.02 to 2.10 Å, where Si had 1 O at 1.62 Å and 3 N at 1.72 Å, and lies 0.4 Å off the site, and one O atom has moved 1.2 Å away from the defect's site. This isn't the light of a transition within Hf's own d or f shells, which wasn't calculated. The hole is taken from its band's edge, though by this method it first traps itself in this crystal, by 0.26 eV, which would lower the zero-phonon line by as much. In our tests of an earlier version of this method in GaN, emission peaks were 0.15 to 0.9 eV too low, or 4 to 26% of its gap.", "At a charge of +2 at least one starting structure didn't settle, or moved atoms too far out for this cell, and is left out. Where Hf has a partly filled d or f shell, its levels are less sure, since r²SCAN misplaces such a shell.", "By this method a hole also traps itself in the perfect crystal, by 0.26 eV, so no more than the rest of its depth binds it to the defect.", "With the Fermi level at the valence-band top, the formation energy is 4.31 eV at a charge of +2. By these runs that charge is never stable, and in a larger cell the defect may not keep it.", "N₂ and O₂ are taken as no richer than at 1000 K and 1 bar, and all else is at 0 K.", "The supercell's shape and volume were held, and the strain around this Hf reaches its images, so the formation energies may be too high or too low.", "The size correction reaches 4.1 eV in the first supercell, so the energy at a charge of −3 and −4 is less sure. HSE06 often makes so wide a gap too narrow, by a few tenths of an eV or, in the widest, by over 2 eV, so levels may lie further from one edge or both than is given, and one just inside the true gap may be missed. The edges' error also passes into the formation energies of charged states, and of those with a shallow or localised carrier.", "The chemical potentials rest on energies at 0 K in r²SCAN, by our DFT code, of the elements, the host and any competing phases, each relaxed within its symmetry and searched for lower magnetic states in small cells. Those phases were picked from lists of known and predicted crystals by earlier calculations and learned potentials' estimates, so one may have been missed. Unmeasured cells that seem to be only the host with a little of the guest weren't counted.", "The formation energy depends only on the difference between the two chemical potentials, and other pairs may give the same.", "Only the nearest neighbours are listed, so longer bonds may be left out."], "on HSE06": ["Our DFT code then relaxed the perfect cell and eight of the defect's structures in HSE06, on the same lattice. The perfect cell's atoms hardly moved. The valence-band top and the gap of 6.60 eV are HSE06's by our DFT code for the crystal's own cell, whose atoms were relaxed likewise, but on a k-mesh and with its symmetry kept. That narrowed the gap by 0.02 eV.", "At each structure's end our DFT code searched for a lower electronic state, with the net spin free. The atoms were held in that search, so it can miss a state that is lower only once they have moved. For the states that count it found none more than 0.03 eV lower.", "With r²SCAN, VASP also relaxed the states that are stable or nearly so in a larger supercell, of 160 atoms whose images lie 13.2 Å apart, and corrected them likewise. That changed their energies by −0.04 eV at +1, −0.08 eV at 0, −0.07 eV at −1, +0.05 eV at −2 and 0.00 eV at −3. HSE06 wasn't run in that cell, and its energies at those charges are given the same changes. Any other charge takes the change of the nearest one that was repeated without a trapped carrier. Where its own hole is spread and not trapped, that state takes the change of the one without it.", "Its levels in HSE06 aren't settled, since the study in r²SCAN, with self-interaction taken out, traps a hole on it, and the hybrid binds it less than that study does, and by under 0.6 eV if at all, starting from a structure from that study.", "Counting from the valence-band top, the study from r²SCAN's energies, in HSE06's gap of 6.62 eV on r²SCAN's structure, has (+1/0) at 0.49 eV; (0/−2) at 5.47 eV. That study's energy at a charge of +1 isn't plain r²SCAN's, whose self-interaction tends to spread a carrier. The trapped hole's energy is taken from its orbital, as calculated in the same structure without that carrier.", "These further numbers aren't settled. By HSE06's own states, at +2, +1, 0, −1, −2, −3 and −4, (+1/0) lies 0.12 eV inside the valence band, and (0/−2) lies 1.21 eV below the conduction-band bottom."], "on DD-RSH-CAM": ["Our DFT code then relaxed the perfect cell and eight of the defect's structures in DD-RSH-CAM, on the same lattice. The perfect cell's atoms moved by up to 0.09 Å, which gained 0.27 eV, and the defect's structures were given the same moves beforehand. The valence-band top and the gap of 8.13 eV are DD-RSH-CAM's by our DFT code for the crystal's own cell, whose atoms were relaxed likewise, but on a k-mesh and with its symmetry kept. That narrowed the gap by 0.09 eV. DD-RSH-CAM's share of exact exchange falls from 100% at short range to 31% at long range, which is the inverse of the crystal's electronic permittivity, and is half way between at 0.3 Å.", "At each structure's end our DFT code searched for a lower electronic state, with the net spin free. The atoms were held in that search, so it can miss a state that is lower only once they have moved. For the states that count it found none more than 0.03 eV lower.", "With r²SCAN, VASP also relaxed the states that are stable or nearly so in a larger supercell, of 160 atoms whose images lie 13.2 Å apart, and corrected them likewise. That changed their energies by −0.04 eV at +1, −0.08 eV at 0, −0.07 eV at −1, +0.05 eV at −2 and 0.00 eV at −3. DD-RSH-CAM wasn't run in that cell, and its energies at those charges are given the same changes. Any other charge takes the change of the nearest one that was repeated without a trapped carrier. Where its own hole is spread and not trapped, that state takes the change of the one without it.", "As the Fermi level rises through the gap, the defect's charge goes from +1 to 0, then −2, then −3. (+1/0) lies 0.91 eV above the valence-band top and 7.22 eV below the conduction-band bottom. (0/−2) lies 6.56 eV above the valence-band top and 1.57 eV below the conduction-band bottom. It takes more than one electron at once (negative U), and there the charge −1 lies 0.51 eV higher. (−2/−3) lies 7.88 eV above the valence-band top and 0.25 eV below the conduction-band bottom.", "Counting from the valence-band top, the study from r²SCAN's energies, in HSE06's gap of 6.6 eV, has (+1/0) at 0.49 eV; (0/−2) at 5.47 eV. That puts (+1/0) 6.12 eV and (0/−2) 1.15 eV below HSE06's conduction-band bottom. That study's energy at a charge of +1 isn't plain r²SCAN's, whose self-interaction tends to spread a carrier. The trapped hole's energy is taken from its orbital, as calculated in the same structure without that carrier.", "At a charge of 0, it has 1 O at 1.90 Å and 3 N at 1.99 Å, where Si had 1 O at 1.61 Å and 3 N at 1.72 Å. At a charge of +1, with one unpaired electron and 73% of the atoms' spin on one N, it has 1 O at 1.95 Å and 3 N at 1.97 to 2.01 Å, where Si had 1 O at 1.61 Å and 3 N at 1.72 Å, and lies 0.3 Å off the site. At a charge of −2, it has 1 O at 2.02 Å and 3 N at 2.03 to 2.09 Å, where Si had 1 O at 1.61 Å and 3 N at 1.72 Å, and lies 0.5 Å off the site, and one O atom has moved 1.7 Å off its site. At a charge of −3, with one unpaired electron and 47% of the atoms' spin on one Hf, it has 1 O at 2.06 Å and 3 N at 2.10 Å, where Si had 1 O at 1.61 Å and 3 N at 1.72 Å, and lies 0.5 Å off the site, and one O atom has moved 1.8 Å off its site.", "At a charge of −4 it can rearrange, but the best such structure that was found misses being stable by 0.35 eV where it comes nearest: it has 3 N at 2.04 to 2.11 Å and 1 O at 2.11 Å, where Si had 1 O at 1.61 Å and 3 N at 1.72 Å, and lies 0.5 Å off the site, and one O atom has moved 1.8 Å off its site.", "The defect's own relaxation in DD-RSH-CAM gained 0.08 eV at +2, 0.04 eV at +1, 0.02 eV at 0, 0.03 eV at −1, 0.14 eV at −2, 0.20 eV at −3 and 0.19 eV at −4. With self-interaction taken out, the study in r²SCAN traps a hole 0.49 eV from the valence-band top, at a charge of +1. Methods can differ by half an eV or more on such a carrier, even on one structure.", "At a charge of +1 the defect can capture an electron from the conduction-band bottom, which frees 7.22 eV. The atoms then move, by 1.6 amu^½ Å in mass-weighted distance, and give 1.31 eV to phonons, so the emission peaks at 5.91 eV. Of that relaxation, 0.22 eV is the correction for the cell's size, mostly for the ions' polarisation beyond it. The motion and its forces are only those within the cell. By the forces that set off that motion, the phonons' mean energy is 94 meV, and so the Huang–Rhys factor is 14. That makes the band 0.83 eV wide at half its height in the cold, and 0.85 eV at 300 K. The two states' parabolas cross 6.7 eV up, which is the classical barrier to capture without light. Any error in DD-RSH-CAM's gap passes into these energies. Stiff modes rule the phonons' mean energy, so the Huang–Rhys factor is a lower bound. This isn't the light of a transition within Hf's own d or f shells, which wasn't calculated. This hybrid's light, as it's calculated here, wasn't checked against measurement.", "At a charge of +2 at least one starting structure didn't settle, or moved atoms too far out for this cell, and is left out. Where Hf has a partly filled d or f shell, its levels are less sure, since its starting structures and spins come from semilocal functionals, and a hybrid too can misplace such a shell. That near the conduction-band bottom, and at so high a charge, (−2/−3) may not lie in the gap at all, given the error of the correction for the cell's size.", "In the study in r²SCAN, the last electron at a charge of −3 is bound hardly more deeply, if at all, than one that traps itself in the perfect crystal, which gains perhaps 0.17 eV with its self-interaction avoided. So it may belong or pass to the host, and that charge may not be stable. In our tests on oxides of Zn, Cd or main-group metals, DD-RSH-CAM's gap was usually wider than the measured one, in nine of them by 0.7 eV on average. So this gap may be too wide, and levels may lie nearer one edge or both than is given.", "The search can miss holes that are trapped on separate anions, and the hybrid was given a further start for them only where its notes say so, on one choice of atoms. So a state with several holes may lie lower than any here, by some tenths of an eV or more, which would move or add levels on the valence band's side.", "Only the nearest neighbours are listed, so longer bonds may be left out."]}, "run_times": ["HSE06 single point, with a search for lower states, in our DFT code (80 atoms): 199 s on 8 vCPUs (AMD EPYC).", "HSE06 relaxation, with a search for lower states, in our DFT code (80 atoms): 94 s on 8 vCPUs (AMD EPYC).", "HSE06 band edges of the host in our DFT code (10 atoms): 11 s on 16 vCPUs (AMD EPYC).", "HSE06 relaxation of the host's own cell in our DFT code (10 atoms): 100 s on 8 vCPUs (Intel Xeon).", "HSE06 band edges of the host in our DFT code (10 atoms): 27 s on 8 vCPUs (Intel Xeon).", "HSE06 relaxation, with a search for lower states, in our DFT code, 8 runs (80 atoms): 14 to 23 s each on one H200.", "DD-RSH-CAM single point, with a search for lower states, in our DFT code (80 atoms): 254 s on 8 vCPUs (AMD EPYC).", "DD-RSH-CAM relaxation, with a search for lower states, in our DFT code (80 atoms): 207 s on 8 vCPUs (AMD EPYC).", "DD-RSH-CAM band edges of the host in our DFT code (10 atoms): 16 s on 16 vCPUs (AMD EPYC).", "DD-RSH-CAM relaxation of the host's own cell in our DFT code (10 atoms): 52 s on 8 vCPUs (AMD EPYC).", "DD-RSH-CAM band edges of the host in our DFT code (10 atoms): 79 s on 8 vCPUs (Intel Xeon).", "DD-RSH-CAM relaxation, with a search for lower states, in our DFT code, 8 runs (80 atoms): 24 to 39 s each on one H200.", "DD-RSH-CAM single point, with a search for lower states, in our DFT code (80 atoms): 12 s on one H200.", "r²SCAN single point, with a search for lower states, in our DFT code, 4 runs (80 atoms): 37 to 94 s each on 8 vCPUs (AMD EPYC, Intel Xeon).", "r²SCAN single point of a reference in our DFT code, 2 runs (2 atoms): 3 to 7 s each on 8 vCPUs (AMD EPYC).", "G₀W₀ of the host in our DFT code (10 atoms): 10 s on 16 vCPUs (AMD EPYC).", "G₀W₀ of a doped supercell in our DFT code, 2 runs (80 atoms): 103 to 108 s each on 16 vCPUs (Intel Xeon)."]}